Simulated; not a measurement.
{"formula": "Mg2Sn", "space_group": "Fm-3m", "property": "relaxed structure and ground state", "method": {"name": "r²SCAN+rVV10", "program": "dft", "spin_orbit_shift_from": {"band gap": "r²SCAN+rVV10+SOC", "formation energy": "r²SCAN+rVV10+SOC"}, "in_general": "The crystal is relaxed with density functional theory in a plane-wave PAW code, using r²SCAN+rVV10, with spin. That is r²SCAN, a meta-GGA functional, with the nonlocal rVV10 term for dispersion forces. DFT starts from a learned potential's guess (PET-MAD or PET-OMat) where that lies near the starting structure, and from the starting structure too where the guess goes far. A few collinear magnetic orders are tried wherever a moment survives, and the relaxation keeps the starting symmetry unless such an order lowers it. All this is at 0 K, for perfectly ordered crystals, without zero-point energy, spin–orbit coupling or a Hubbard U."}, "structure": {"cell": {"a": 6.741}, "sites": [["Mg", "8c", 0.25, 0.25, 0.25], ["Sn", "4a", 0, 0, 0]], "relaxed_in": "r²SCAN+rVV10", "starting_structure": "a measured one from the Crystallography Open Database", "before_relaxation": {"space_group": "Fm-3m", "cell": {"a": 6.759}, "sites": [["Mg", "8c", 0.25, 0.25, 0.25], ["Sn", "4a", 0, 0, 0]]}}, "values": {"volume_Å3_per_atom": 25.53, "density_g_per_cm3": 3.63, "formation_energy_eV_per_atom": -0.262, "cohesive_energy_eV_per_atom": 2.63, "band_gap_eV": 0.2, "least_direct_gap_eV": 2.04, "formation_energy_with_spin_orbit_eV_per_atom": -0.263, "band_gap_with_spin_orbit_eV": 0.0, "magnetic_order": "none"}, "measured": ["Measured at an unlisted temperature: a = 6.759 Å (Brauer and Tiesler, Zeitschrift für anorganische und allgemeine Chemie 262, 319, 1950; COD 1537878). The relaxed volume is 0.8% smaller."], "notes_on_the_results": {"notes": ["Relaxed Mg₂Sn: space group Fm-3m, 3 atoms in the primitive cell, 25.53 Å³ per atom, 3.63 g/cm³", "Neighbours: Mg has 4 Sn at 2.92 Å and 6 Mg at 3.37 Å. Sn has 8 Mg at 2.92 Å [cube].", "Formation energy: −0.262 eV per atom, from hcp Mg (space group P6_3/mmc) and grey Sn (space group Fd-3m).", "Magnetism: no moments survive from a start with parallel spins.", "Band gap (r²SCAN+rVV10): 0.20 eV, indirect, from Γ to X. The least direct gap is 2.04 eV, at Γ.", "Band gap in r²SCAN+rVV10, with spin–orbit coupling: none, or at most 0.05 eV. Without it the gap is 0.20 eV.", "In r²SCAN+rVV10 the coupling lowers the formation energy by 0.001 eV per atom, to −0.263."]}, "run_times": {"this_calculation": ["r²SCAN+rVV10 single point, 5 runs (3 atoms): from 2 s (6×6×6 k-mesh, spin-polarised, light settings) to 6 s (5×5×5 k-mesh, spin-polarised) on 4 vCPUs (AMD EPYC), summing to 15 s.", "r²SCAN+rVV10 relaxation (3 atoms, 6×6×6 k-mesh, 4 steps): 5 s on 4 vCPUs (AMD EPYC).", "r²SCAN+rVV10 single point with band energies, 4 runs (3 atoms, 7×7×7 k-mesh): from 3 s (bands at 18 k-points) to 7 s (bands at 68 k-points) on 4 vCPUs (AMD EPYC), summing to 18 s.", "r²SCAN+rVV10+SOC single point with band energies (3 atoms, 6×6×6 k-mesh, bands at 9 k-points): 6 s on 4 vCPUs (AMD EPYC).", "Together these used 2.9 vCPU-minutes."]}}